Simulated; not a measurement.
{"formula": "K3Co2Br8", "space_group": "R-3m", "property": "relaxed structure and formation energy", "method": {"name": "r²SCAN+U+rVV10 (U = 2.3 eV on Co)", "program": "dft", "known_error": "On oxides and halides with a U in our tests, it missed measured formation enthalpies by 0.03 eV per atom and volumes by 2% on average. Its competing phases and elements may have used any of our builds. Put on one zero, their energies agreed within 0.13 meV per atom in nine of ten, but about one magnetic run in fifty ended in another state."}, "notes": ["A learned potential took the relaxation's first steps, and DFT finished it. No distortion of lower symmetry was looked for, except any that an order of spins or orbitals brings, so the crystal may be unstable against one.", "The hull is built from a list of measured and predicted phases of these elements, in the same method. Most of those were relaxed by a learned potential and then loosely by DFT, which in a few left the potential's cell as it was.", "The energies of the metals with a U, and of O₂, F₂ and Cl₂, each have a shift that is fitted to measured formation enthalpies.", "The states at the Fermi level are averaged over about 0.1 eV.", "A label such as K1 counts that element's sites, in the structure's order.", "The formation energy is relative to bcc K, Co's fitted energy and solid Br₂.", "Our list of phases has no other structure of this formula, so none was compared.", "r²SCAN+U+rVV10 can choose the wrong magnetic order, or give one to a crystal that really has none."], "caution": "Some of these results are doubtful; see the notes after them.", "structure": {"cell": {"a": 7.226, "c": 27.6}, "sites": [["K", "3a", 0, 0, 0], ["K", "6c", 0, 0, 0.2044], ["Co", "6c", 0, 0, 0.4035], ["Br", "6c", 0, 0, 0.3179], ["Br", "18h", 0.1587, 0.8413, 0.1034]], "relaxed_in": "r²SCAN+U+rVV10 (U = 2.3 eV on Co)", "before_relaxation": {"source": "a calculated one from the Alexandria database", "space_group": "R-3m", "cell": {"a": 7.533, "c": 27.831}, "sites": [["K", "3a", 0, 0, 0], ["K", "6c", 0, 0, 0.2061], ["Co", "6c", 0, 0, 0.4072], ["Br", "6c", 0, 0, 0.3231], ["Br", "18h", 0.163, 0.837, 0.1022]]}}, "values": {"formation_energy_eV_per_atom": -1.156, "energy_above_hull_meV_per_atom": 85, "band_gap_eV": 0.0, "states_at_fermi_level_per_eV_per_atom": 0.57, "unenhanced_sommerfeld_coefficient_mJ_per_K2_per_mol_of_atoms": 1.33, "density_g_per_cm3": 3.49, "volume_Å3_per_atom": 32.0, "magnetic_order": "antiferromagnetic", "kind_of_order_is_decided_in_this_method": false, "net_moment_μB_per_formula_unit": 0.0, "dimensions_of_bonding": 3, "is_polar": false, "nearest_neighbours_Å": {"Co–Br": 2.36, "K–Br": 3.13}, "neighbours": {"K1": "6 Br at 3.48 Å", "K2": "10 Br (1 at 3.13, 3 at 3.42 and 6 at 3.68 Å)", "Co": "4 Br (1 at 2.36 and 3 at 2.37 Å) [CoBr₄ tetrahedron, angles 106 to 113°]", "Br1": "1 Co at 2.36 Å and 1 K at 3.13 Å", "Br2": "1 Co at 2.37 Å and 4 K (1 at 3.42, 1 at 3.48 and 2 at 3.68 Å)"}, "lowest_mixture_of_other_formulas": [{"formula": "KCoBr3", "space_group": "Pnma", "share_of_atoms": 0.577, "formation_energy_eV_per_atom": -1.208, "structure_is_by_analogy": true}, {"formula": "K2CoBr4", "space_group": "P2_1/m", "share_of_atoms": 0.269, "formation_energy_eV_per_atom": -1.43, "structure_is_by_analogy": true}, {"formula": "KBr3", "space_group": "Pnma", "share_of_atoms": 0.154, "formation_energy_eV_per_atom": -1.036, "structure_is_by_analogy": true}], "energy_above_that_mixture_meV_per_atom": 85}, "notes_on_the_results": {"notes": ["The magnetic order is undecided, since the lowest states are too close to rank with confidence.", "Occupations of the d shells' natural orbitals, out of 1 for each spin, with U = 2.3 eV on Co: Co, majority 1.00 × 3, 0.98 × 2 and minority 0.99 × 2, 0.14 × 2, 0.13.", "The electrons with a U may settle in several states, and this is the lowest that a search found in this cell.", "The crystal comes out as a metal with its U, which suits insulators: a U favours moments, and an order of charges or orbitals that would open a gap can be missed."]}, "run_times": {"relaxation_and_ground_state": ["The learned potential PET-OMat, first guess at the structure, which DFT may not use (13 atoms): 7 s on 4 vCPUs (Intel Xeon).", "r²SCAN+U+rVV10 single point, 5 runs (13 atoms): from 12 s (25 k-points, spin-polarised) to 57 s (4×4×4 k-mesh, spin-polarised, light settings) on 4 vCPUs (Intel Xeon), summing to 2.2 min.", "r²SCAN+U+rVV10 single point, 22 runs (spin-polarised): from 8 s (26 atoms, 16 k-points, light settings) to 1.9 min (52 atoms, 64 k-points, light settings) on 16 vCPUs, summing to 8.6 min.", "r²SCAN+U+rVV10 search for the lowest filling of the orbitals, 2 runs (spin-polarised, light settings): 78 s (26 atoms, 4 k-points) and 2.1 min (13 atoms, 2×2×2 k-mesh) on 4 vCPUs (Intel Xeon).", "r²SCAN+U+rVV10 relaxation (13 atoms, 108 k-points, spin-polarised, 6 steps): 59 s on 16 vCPUs (Intel Xeon).", "r²SCAN+U+rVV10 single point with band energies (26 atoms, 121 k-points, bands at 56 k-points, spin-polarised): 65 s on 16 vCPUs (Intel Xeon).", "Together these used 3.2 vCPU-hours."]}}